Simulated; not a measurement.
{"formula": "WTe2", "space_group": "P6_3/mmc", "property": "point defect", "of": {"defect": "Te on W's site"}, "method": {"name": "r²SCAN+rVV10 supercell at one k-point, searched from several starting structures in PBEsol, corrected for its size, and set against HSE06's band edges", "program": "VASP 6.6.1, with our DFT code for the band edges and the permittivity, and pydefect 0.10.1 for the correction", "known_error": "This sort of defect wasn't checked systematically, but donors' levels deeper than 0.1 eV were 0.4 eV from measured ones on average, and anion vacancies' 0.6 eV; formation energies were 0.5 eV off for Schottky and Frenkel pairs, nearly all in halides, and a like calculation of neutral oxygen vacancies was 0.8 eV off."}, "notes": ["Charges from +2 to −2 were calculated, in a supercell of 54 atoms whose images lie 10.6 Å apart. There, at one mean-value k-point, away from Γ, VASP relaxed 23 defect structures with PBEsol, and then, with r²SCAN+rVV10, the best at each charge that the defect held. A relaxation stops, often at its first step in the second functional, once it is predicted to gain under 4 meV more in the first or 8 meV in the second, and that gain is counted. One that runs out of steps may have up to 50 meV left. The size correction (after Kumagai and Oba) uses a static permittivity of 8.3 to 18.5 by axis.", "The remaining notes are on the crystal's structure and ground state.", "A real form can lie above another if it is made at high pressure or temperature. DFT can also misrank two forms, as r²SCAN puts rutile above anatase, and hcp Co above bcc.", "Without spin–orbit coupling, a narrow gap in r²SCAN+rVV10 of a compound of Sb, Te, Hg or Tl can be too wide as well as too narrow.", "With spin–orbit coupling a gap in r²SCAN+rVV10 is usually too narrow, so it needn't be nearer the real one than the gap without."], "caution": "The crystal's structure or ground state is in some doubt; see the notes after the results.", "values": {"host_band_gap_eV": 1.24, "stable_charges": [2, 1, 0, -1, -2], "transition_levels": [{"charges": "+2/+1", "above_valence_band_eV": 0.1, "below_conduction_band_eV": 1.15}, {"charges": "+1/0", "above_valence_band_eV": 0.3, "below_conduction_band_eV": 0.94}, {"charges": "0/-1", "above_valence_band_eV": 0.75, "below_conduction_band_eV": 0.49}, {"charges": "-1/-2", "above_valence_band_eV": 0.87, "below_conduction_band_eV": 0.37}], "formation_energy_with_fermi_level_at_valence_band_top_eV": {"+2": 2.81, "+1": 2.91, "0": 3.21, "-1": 3.96, "-2": 4.83}, "formation_energy_with_fermi_level_in_mid_gap_eV": 3.21, "growth_for_these_energies": {"favours_the_defect": "most", "chemical_potentials_from_elements_at_0_K_eV": {"Te": 0.0, "W": -0.25}, "in_equilibrium_with": ["elemental Te"]}, "opposite_growth": {"chemical_potentials_from_elements_at_0_K_eV": {"Te": -0.13, "W": 0.0}, "in_equilibrium_with": ["elemental W"], "adds_to_formation_energy_eV": 0.38}, "unpaired_electrons": {"+2": 0, "+1": null, "0": null, "-1": 1, "-2": 0}, "capture_of_a_carrier": {"charge_before": -1, "captures": "hole", "zero_phonon_line_eV": 0.75, "relaxation_energy_eV": 0.25, "mean_phonon_energy_meV": 6, "huang_rhys_factor": 41.7, "classical_barrier_to_nonradiative_capture_eV": 0.24, "emission_peak_if_radiative_eV": 0.49, "emission_width_at_300_K_eV": 0.27}}, "structure": {"cell": {"a": 3.539, "c": 14.212}, "sites": [["W", "2c", "1/3", "2/3", 0.25], ["Te", "4f", "1/3", "2/3", 0.6234]], "relaxed_in": "r²SCAN+rVV10", "starting_structure": "a calculated one from the Materials Project"}, "ground_state": {"method": "r²SCAN+rVV10", "program": "our DFT code", "energy_above_hull_meV_per_atom": 30, "magnetic_order": "none"}, "notes_on_the_results": {"notes": ["Aligned by the mean electrostatic potential, HSE06's valence-band top lies 0.16 eV below r²SCAN+rVV10's, and its conduction-band bottom 0.11 eV above r²SCAN+rVV10's, whose gap is 0.97 eV with the supercell's settings. These values leave out spin–orbit coupling, which narrows the ground state's gap by 0.19 eV. Unless it is said below, a deep level stays put while those edges move, so its depth changes by that edge's shift.", "At a charge of +2, it has 5 Te at 2.79 to 3.10 Å and 2 W at 2.96 Å, where W had 6 Te at 2.72 Å (of which 1 Te is now 3.70 Å away), and lies 0.8 Å off the site. At a charge of +1, with one unpaired electron and 52% of the atoms' spin on two W and one Te, it has 5 Te at 2.80 to 3.14 Å and 2 W at 2.94 to 2.97 Å, where W had 6 Te at 2.72 Å (of which 1 Te is now 3.62 Å away), and lies 0.8 Å off the site. At a charge of 0, it has 6 Te at 2.83 to 3.31 Å and 2 W at 2.98 to 3.04 Å, where W had 6 Te at 2.72 Å, and lies 0.7 Å off the site. At a charge of −1, with one unpaired electron and 60% of the atoms' spin on two W, it has 6 Te at 2.80 to 3.14 Å and 2 W at 2.87 to 2.92 Å, where W had 6 Te at 2.72 Å, and lies 0.7 Å off the site. At a charge of −2, it has 6 Te at 2.80 to 3.14 Å and 2 W at 2.83 to 2.87 Å, where W had 6 Te at 2.72 Å, and lies 0.7 Å off the site.", "At a charge of −1 the defect can capture a hole from the valence-band top, which frees 0.75 eV. The atoms then move, by 11.8 amu^½ Å in mass-weighted distance, and give 0.25 eV to phonons, so the emission peaks at 0.49 eV. By the forces that set off that motion, the phonons' mean energy is 6 meV, and so the Huang–Rhys factor is 42. That makes the band 0.09 eV wide at half its height in the cold, and 0.27 eV at 300 K. The two states' parabolas cross 0.24 eV up, which is the classical barrier to capture without light. Any error in HSE06's gap passes into these energies. Stiff modes rule the phonons' mean energy, so the Huang–Rhys factor is a lower bound. In our tests in GaN, this method's emission peaks were 0.15 to 0.9 eV too low.", "The spin isn't settled, since with three unpaired electrons the charge of +1 lies only about 0.05 eV higher than with one; and with two unpaired electrons the charge of 0 lies only about 0.10 eV higher than with none. That near the valence-band top, and at so high a charge, (+2/+1) may not lie in the gap at all, given the error of the correction for the cell's size.", "The level (+2/+1) lies inside r²SCAN's own valence band, and would leave the gap if it moved with that edge to HSE06's. The charges +1 and −1 are stable by 0.10 eV at most, which is within this method's error, so they may not all be stable. Each charge's spin was chosen at a k-point that splits degenerate levels, and in PBEsol unless another came close there, so a higher one may be the true one. Only the nearest neighbours are listed, so longer bonds may be left out.", "The remaining notes are on the crystal's structure and ground state.", "The crystal lies 30 meV per atom above another structure of this formula, one from the Materials Project in space group Pmn2_1."]}, "run_times": {"this_property": ["Our DFT code, r²SCAN single point, 2 runs (6 atoms): 4 s (98 k-points) and 4 s (363 k-points) on 4 vCPUs (AMD EPYC 9R45).", "Our DFT code, r²SCAN single point with band energies, 4 runs (6 atoms): from 4 s (98 k-points, bands at 24 k-points) to 9 s (128 k-points, bands at 4 k-points) on 4 vCPUs, summing to 25 s.", "Our DFT code, HSE06 single point with band energies (6 atoms, 128 k-points, bands at 2 k-points): 77 s on 16 vCPUs (Intel Xeon).", "Our DFT code, r²SCAN DFPT Γ-point phonons, permittivity and Born charges with their ground state (6 atoms, 243 k-points, further k-points of its own for the field's response): 71 s on 4 vCPUs (AMD EPYC 9R45).", "pydefect, finite-size charge corrections, 23 runs: 2 to 3 s each on 4 vCPUs (Intel Xeon), summing to 47 s.", "Its runs, timed or not, include those on the perfect crystal, and any on an element, but not those behind its hull of competing phases."]}}